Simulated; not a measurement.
{"formula": "Cu3CdTi4O12", "space_group": "Im-3", "property": "the electronic and static permittivities, Born charges and optical vibrations at Γ", "method": {"name": "the dielectric response, starting from the crystal as relaxed in r²SCAN+rVV10", "program": "our DFT code", "run_in": "r²SCAN+rVV10, with HSE06's ε∞", "as_run": ["Our DFT code calculated the vibrations at Γ and the Born charges in r²SCAN+rVV10, from the forces and the Berry phases with atoms moved, for the relaxed crystal, in its magnetic order. Perturbation theory here doesn't take that functional with spin, so the electronic permittivity is HSE06's, on the same structure. In our tests HSE06's electronic permittivity was 5% below the measured one in MnO, and 7 to 25% below PBEsol+U's in four oxides."], "by_quantity": ["birefringence: HSE06, on the structure from r²SCAN+rVV10, of the electrons alone, at long wavelengths; in size", "electronic permittivity: HSE06, on the structure from r²SCAN+rVV10", "refractive index: HSE06, on the structure from r²SCAN+rVV10, of the electrons alone, at long wavelengths"], "in_general": "Perturbation theory gives the electronic permittivity and, except in most magnets, the Born charges. Where it can't take the ground state's functional, another stands in. Harmonic vibrations give the ions' part. Against measurements, r²SCAN's electronic permittivity was typically 5% off (HSE06's 2%), at worst 31% high or 66% low, and the top frequency 3%. Across 120 crystals, r²SCAN's static permittivity was typically 4% off below 20, and 21% above. Our DFT code gives the electrons' response and force constants. A repeat uses VASP. Our own scripts take slopes where runs give only forces or Berry phases, impose symmetry and sum rules, find the modes, and apply Gonze and Lee's formulas."}, "notes": ["Our DFT code calculated the vibrations at Γ and the Born charges in r²SCAN+rVV10, from the forces and the Berry phases with atoms moved, for the relaxed crystal, in its magnetic order. Perturbation theory here doesn't take that functional with spin, so the electronic permittivity is HSE06's, on the same structure. In our tests HSE06's electronic permittivity was 5% below the measured one in MnO, and 7 to 25% below PBEsol+U's in four oxides."], "structure": {"cell": {"a": 7.367}, "sites": [["Cu", "6b", 0, 0.5, 0.5], ["Cd", "2a", 0, 0, 0], ["Ti", "8c", 0.25, 0.25, 0.25], ["O", "24g", 0, 0.1781, 0.3047]], "relaxed_in": "r²SCAN+rVV10", "starting_structure": "a measured one from the Crystallography Open Database"}, "values": {"electronic_permittivity": "6.0 (in HSE06, on the structure from r²SCAN+rVV10)", "static_permittivity": 152.5, "refractive_index": "2.449 (in HSE06, on the structure from r²SCAN+rVV10)", "birefringence": "0 (in HSE06, on the structure from r²SCAN+rVV10)", "lowest_optical_vibration_at_Γ_in_cm⁻¹": "67 (in r²SCAN+rVV10)", "highest_vibration_at_Γ_without_the_longitudinal_shift_in_cm⁻¹": "736 (in r²SCAN+rVV10)", "highest_vibration_at_Γ_with_the_longitudinal_shift_in_cm⁻¹": 786}, "notes_on_the_results": {"notes": ["Electronic permittivity ε∞, with the ions held: 6.00. Well below the gap and above the vibrations, the mean gives a refractive index of 2.449.", "Born charges in e, as means over directions: Cu +1.95 (principal values +1.20, +2.24 and +2.42), Cd +2.69, Ti +6.90, O −3.01 (principal values −5.02, −2.36 and −1.66).", "Static permittivity, with the ions free and the cell held: 153. Of the 147 that the ions add to the mean, 68.5 comes from the vibration at 67 cm⁻¹ (kinetic energy 66% Cd, 14% O and 13% Cu), 41.4 from that at 119 cm⁻¹ (42% Ti, 39% Cu and 11% O) and 14.1 from that at 151 cm⁻¹ (66% Cu and 26% Ti). The polar vibrations' mean frequency, weighted by what each adds and taken over inverse squares, is 88 cm⁻¹.", "Optical vibrations at Γ, without the longitudinal shift, run from 67 to 736 cm⁻¹, and number 57. The lowest one's kinetic energy is 66% Cd, 14% O and 13% Cu, and the highest one's 100% O. With the field that a long polar wave brings, the highest frequency in any direction is 786 cm⁻¹, and that vibration's kinetic energy is 71% O and 26% Ti.", "For comparison, the crystal was relaxed again and calculated wholly in PBEsol, with a U of 7 eV on Cu, without dispersion forces. Its volume there is 0.3% larger. That gives a mean electronic permittivity of 8.11 and a static one of 257, with the lowest vibration at 54 cm⁻¹."]}, "run_times": {"this_calculation": ["Our DFT code, r²SCAN+rVV10 finite-difference Γ-point phonons with their ground state, 2 runs (40 atoms, spin-polarised): 23 min (54 k-points) and 56 min (250 k-points) on 16 vCPUs (AMD EPYC).", "Our DFT code, r²SCAN+rVV10 single point with Berry-phase polarisation, 9 runs (40 atoms, 5×5×5 k-mesh, spin-polarised): 78 s to 13 min each on 16 vCPUs, summing to 48 min.", "Our DFT code, HSE06 single point (40 atoms, 3×3×3 k-mesh, spin-polarised): 1.7 min on 16 vCPUs (Intel Xeon).", "Our DFT code, HSE06 DFPT permittivity and Born charges with their ground state (40 atoms, 3×3×3 k-mesh, spin-polarised): 13 min on 32 vCPUs (Intel Xeon).", "Our DFT code, PBEsol+U single point, 2 runs (40 atoms, 3×3×3 k-mesh, spin-polarised): 11 to 22 s each on 4 vCPUs.", "Our DFT code, PBEsol+U single point (40 atoms, 5×5×5 k-mesh, spin-polarised): 14 s on 16 vCPUs (Intel Xeon).", "Our DFT code, PBEsol+U search for the lowest filling of the orbitals (40 atoms, 2×2×2 k-mesh, spin-polarised, light settings): 50 s on 4 vCPUs (Intel Xeon).", "Our DFT code, PBEsol+U relaxation (40 atoms, 3×3×3 k-mesh, spin-polarised, 5 steps): 9 s on 16 vCPUs (AMD EPYC).", "Our DFT code, PBEsol+U single point with band energies, 2 runs (40 atoms, 5×5×5 k-mesh, spin-polarised): 13 s (bands at 17 k-points) and 14 s (bands at 6 k-points) on 16 vCPUs (AMD EPYC).", "Our DFT code, PBEsol+U DFPT Γ-point phonons, permittivity and Born charges with their ground state (40 atoms, 54 k-points, 96-point k-mesh for the field's response in a reduced basis, spin-polarised): 27 min on 32 vCPUs (Intel Xeon).", "Together these used 56 vCPU-hours."]}}